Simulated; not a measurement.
{"formula": "KBaPO4", "space_group": "Pnma", "property": "dielectric response", "method": {"name": "r²SCAN perturbation theory, at 0 K", "program": "dft", "known_error": "In our tests against measurements, in r²SCAN, electronic permittivities of main-group and closed-shell compounds were typically 4% too high (65 crystals), and static ones under 20 were 4% off (85, mostly measured at room temperature)."}, "notes": ["The indices and the reflectance, at normal incidence, hold well below the gap and above the vibrations, and the polarisability is by Clausius and Mossotti's relation. A single permittivity is a mean over directions, and the single index and the reflectance follow from the mean electronic permittivity. The principal indices are listed lowest first, and the birefringence is their spread.", "Tensors have x along a and y in the plane of a and b, and a Born tensor is that of the atom at its site's listed position, with a row for each direction of the field. An element's sites are numbered in the structure's order.", "The listed frequencies are harmonic, at Γ and transverse, with each degenerate set given once. Stability away from Γ wasn't calculated.", "The remaining notes are on the crystal's structure and ground state.", "The gap in r²SCAN is typically 20 to 30% too narrow, by our tests."], "values": {"static_permittivity": 9.44, "electronic_permittivity": 2.75, "ionic_permittivity": 6.69, "refractive_index": 1.66, "principal_refractive_indices": [1.654, 1.66, 1.661], "birefringence": 0.008, "reflectance_below_the_gap": 0.061, "electronic_polarisability_Å3_per_formula_unit": 9.6, "static_permittivity_tensor": [[8.74, 0, 0], [0, 10.4, 0], [0, 0, 9.14]], "electronic_permittivity_tensor": [[2.73, 0, 0], [0, 2.76, 0], [0, 0, 2.75]], "born_charges_e": [{"site": "K", "mean": 1.21, "tensor": [[1.23, 0, -0.03], [0, 1.21, 0], [0, 0, 1.19]]}, {"site": "Ba", "mean": 2.72, "tensor": [[2.78, 0, -0.02], [0, 2.64, 0], [-0.04, 0, 2.75]]}, {"site": "P", "mean": 3.24, "tensor": [[2.95, 0, -0.02], [0, 3.45, 0], [-0.1, 0, 3.32]]}, {"site": "O1", "mean": -1.74, "tensor": [[-2.18, 0, 0.05], [0, -1.51, 0], [0.11, 0, -1.51]]}, {"site": "O2", "mean": -1.8, "tensor": [[-1.59, 0, -0.31], [0, -1.27, 0], [-0.31, 0, -2.55]]}, {"site": "O3", "mean": -1.82, "tensor": [[-1.59, -0.27, -0.26], [-0.32, -2.26, -0.61], [-0.28, -0.61, -1.6]]}], "infrared_active_frequencies_cm-1": [81, 91, 103, 104, 119, 125, 128, 142, 153, 157, 158, 162, 168, 183, 185, 211, 400, 409, 428, 550, 553, 557, 561, 563, 928, 928, 1000, 1000, 1015, 1021, 1077], "permittivity_that_each_adds": [0.1, 0.2, 0.11, 1.24, 0.01, 0.03, 0.05, 0.76, 0.2, 0.28, 1.34, 0.59, 0.89, 0.19, 0.03, 0.07, 0.0, 0.0, 0.0, 0.04, 0.08, 0.05, 0.01, 0.0, 0.0, 0.0, 0.11, 0.11, 0.15, 0.03, 0.0], "other_optical_frequencies_cm-1": [62, 68, 68, 72, 82, 92, 94, 105, 109, 111, 114, 119, 125, 126, 136, 136, 146, 148, 148, 166, 167, 170, 170, 173, 176, 178, 180, 181, 202, 397, 402, 407, 411, 415, 553, 555, 557, 560, 563, 567, 578, 928, 928, 994, 1006, 1017, 1018, 1018, 1020, 1050], "highest_polar_longitudinal_frequency_cm-1": 1099}, "structure": {"cell": {"a": 7.713, "b": 5.661, "c": 10.004}, "sites": [["K", "4c", 0.1606, 0.25, 0.0853], ["Ba", "4c", 0.4902, 0.25, 0.8062], ["P", "4c", 0.2362, 0.25, 0.4178], ["O", "4c", 0.0354, 0.25, 0.4152], ["O", "4c", 0.3016, 0.25, 0.5645], ["O", "8d", 0.1966, 0.5261, 0.8467]], "relaxed_in": "r²SCAN", "starting_structure": "a measured one from the Crystallography Open Database"}, "ground_state": {"method": "r²SCAN", "program": "dft", "energy_above_hull_meV_per_atom": 0, "magnetic_order": "none"}, "notes_on_the_results": {"notes": ["Of the 6.69 that the ions add to the mean permittivity, 1.34 comes from the vibration at 158 cm⁻¹ (kinetic energy 46% O, 30% Ba and 21% P), 1.24 from that at 104 cm⁻¹ (77% O and 17% Ba) and 0.89 from that at 168 cm⁻¹ (68% O, 11% K and 11% Ba). The lowest vibration that adds 0.1 or more is at 81 cm⁻¹ (72% K, 11% O and 10% Ba), and adds 0.10. The polar vibrations' mean frequency, weighted by what each adds and taken over inverse squares, is 139 cm⁻¹.", "The lowest optical vibration's kinetic energy is 55% Ba, 29% O and 11% K, and the highest one's 57% O and 43% P.", "The structure's symmetry forbids piezoelectricity."]}, "run_times": {"this_property": ["r²SCAN DFPT Γ-point phonons, permittivity and Born charges with their ground state (28 atoms, 24 k-points, further k-points of its own for the field's response): 64 s on 16 vCPUs (AMD EPYC)."]}}